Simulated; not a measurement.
{"material": "amorphous SiO₂/largely crystalline HfO₂ with an oxide layer of 75% Ta and 25% Mg", "family": "dipole layers between amorphous silica and largely crystalline hafnia", "design": {"dopant": "Mg", "codopant": "Ta", "share": 75}, "added_cations_1e14_per_cm2": {"Mg": 1.81, "Ta": 5.44}, "method": "Learned potentials made this structure. NEP89 quenched the two films, and PET-MAD relaxed them, and then, with every mass set to 25 u, melted the middle of the stack at 5000 K, held it at 3200 K for 4.5 ps, cooled it to 1400 K in 9 ps and then to 100 K, and relaxed it. r²SCAN at 500 eV (PAW, Γ point, dipole correction) then relaxed it for up to 12 steps, towards 0.12 eV/Å. Atoms tagged 0 stayed where the potentials put them, and those tagged 2 moved as one body. The undoped stacks' and crystalline oxides' values were calculated beforehand in the DFT code, with the same PAW files. A threshold shift is the vacuum step of a blank, which is the same stack with a layer of HfO₂, less this stack's.", "check_against_measurements": "This method missed its check: for six elements, differences between mean shifts were 0.32 V off, where 0.25 was allowed and predicting no change gives 0.44. That supports a large change's direction, and not its size. The other quantities are unchecked.", "limits": "There is no silicon channel, gate metal or fixed charge, and the layer was put at the interface by hand. The potentials have no explicit long-range electrostatics. PET-MAD's energies favour large dipoles more than r²SCAN's do, so it probably exaggerates differences between layers. The slab's free faces can set its gap. The melt's height is fixed by an assumed volume for each oxide, which the added thickness mostly repeats.", "note": "This is one small glass. Its step scatters from glass to glass by 0.6 to 1.2 V, depending on the layer, so only the mean of many is a prediction. A state's shares are as the DFT code divides it among the atoms, and another division would give other shares.", "zero_of_the_shifts": "The blank only adds HfO₂ to HfO₂, which should shift nothing, yet its vacuum step lies 0.26 ± 0.05 V from that of the stack with no layer, for an unknown cause. So the zero of these shifts is unsure by about that much, and those from the blank were mostly more negative than the measured ones. This layer's mean shift is negative from the blank and positive from the stack with no layer, so the calculation doesn't show which way it moves a threshold.", "threshold_shift_of_all_cells_V": {"mean": -0.148, "standard_error": 0.067, "cells": 127, "mean_from_the_stack_with_no_layer": 0.116}, "r2SCAN": {"vacuum_step_hafnia_less_silica_eV": -1.249, "slab_gap_eV": 3.726, "highest_filled_state_shares": {"O": 0.95, "Si": 0.0, "Hf": 0.05, "Ta": 0.0, "Mg": 0.0}, "lowest_empty_state_shares": {"O": 0.36, "Si": 0.0, "Hf": 0.11, "Ta": 0.53, "Mg": 0.01}, "threshold_shift_V": -0.428, "largest_force_left_eV_per_angstrom": 0.097, "dopants": {"Mg": {"effective_coordination_number": 4.74, "oxygen_bond_angstrom": 2.096, "share_of_its_oxygens_on_Si": 0.1, "share_of_its_oxygens_on_Hf": 1.0}, "Ta": {"effective_coordination_number": 5.3, "oxygen_bond_angstrom": 1.953, "share_of_its_oxygens_on_Si": 0.32, "share_of_its_oxygens_on_Hf": 0.68}}, "Si_O_Si_bridges": 41, "oxygens_on_one_Si": 14, "O_O_bonds": 0}, "structure_from_the_learned_potentials": {"cell_angstrom": [10.5, 10.5, 29.0], "elements": "O O O O Si O O Si Si Si O O Si O O O O Si Si O O O O O Si Si O Si O O O O O Si Si Si O Si Si Si Si O O O O O O Si O O O O O O O O O O Si Si Si O O Si O O Si O O O Si O O O Hf O O Hf O O O Hf O O Hf O Hf Hf O O O O Hf Hf Hf O O O Hf Hf O O O O O O O Hf Hf Hf Hf O O Hf Hf O O O O Hf O O Hf Hf O Hf O Hf O O O Hf O O O O O O Hf O O O O O O O Ta O Ta O O O Mg O Mg Ta O Ta O O Ta Ta O O O O O O O", "tags": "0100101111100111011011101001101010000000011100100110101000010000011011102121121212222122211211122112222222111111122211111211211212121212222212111111111111111111111111111", "positions_angstrom": [[6.782, 2.084, 7.273], [8.52, 8.921, 10.289], [2.41, 1.189, 8.07], [6.141, 0.869, 5.033], [0.765, 4.8, 12.201], [6.708, 7.78, 6.301], [4.861, 9.715, 13.69], [8.604, 2.695, 10.584], [10.238, 5.158, 9.568], [4.295, 8.255, 13.348], [7.664, 5.58, 14.322], [4.824, 8.987, 5.154], [7.979, 6.825, 6.719], [5.68, 4.916, 11.677], [4.506, 6.191, 9.734], [1.0, 5.179, 10.614], [10.348, 5.186, 7.955], [2.511, 0.374, 9.569], [8.27, 7.462, 9.643], [9.706, 1.882, 7.675], [9.108, 1.211, 9.982], [8.034, 8.175, 12.696], [9.362, 6.394, 10.125], [5.014, 4.557, 7.47], [5.401, 0.691, 10.974], [10.426, 5.354, 6.339], [1.465, 5.712, 5.887], [7.545, 4.851, 15.776], [2.153, 9.36, 9.096], [2.702, 5.34, 8.165], [9.537, 3.749, 9.843], [10.083, 3.88, 5.783], [7.392, 3.231, 15.66], [9.359, 0.531, 8.51], [7.016, 2.098, 5.66], [4.957, 0.007, 5.761], [5.346, 5.989, 5.211], [6.513, 0.741, 8.13], [1.21, 9.049, 7.793], [5.143, 7.518, 5.821], [9.977, 2.309, 6.129], [6.844, 6.956, 10.23], [9.413, 10.368, 12.267], [9.017, 2.428, 12.108], [9.336, 6.486, 5.844], [7.905, 10.429, 8.148], [1.343, 0.942, 10.582], [2.366, 6.455, 7.038], [0.948, 1.643, 5.794], [6.605, 10.253, 11.631], [6.022, 1.114, 9.565], [7.331, 5.355, 6.909], [1.783, 8.358, 15.892], [8.602, 1.874, 5.32], [4.419, 3.624, 9.778], [1.222, 7.476, 7.583], [6.362, 3.542, 5.26], [3.753, 7.246, 6.684], [2.174, 0.802, 6.474], [5.522, 6.401, 10.992], [5.979, 4.816, 6.19], [10.334, 9.829, 8.068], [5.356, 10.391, 7.359], [4.13, 4.898, 8.786], [1.809, 9.721, 6.446], [9.884, 5.539, 12.755], [5.608, 3.472, 10.914], [3.577, 0.885, 5.653], [7.114, 3.257, 10.34], [1.243, 0.777, 13.53], [8.12, 9.55, 11.743], [8.545, 7.534, 8.039], [7.642, 5.575, 22.14], [0.858, 10.056, 18.906], [2.39, 6.694, 22.437], [3.843, 4.238, 17.614], [1.892, 5.528, 13.146], [9.392, 1.442, 22.438], [9.255, 4.197, 19.805], [7.639, 8.101, 21.948], [1.489, 2.326, 17.506], [4.14, 4.11, 23.537], [4.132, 2.854, 21.954], [5.89, 8.066, 23.9], [2.389, 1.445, 22.438], [8.647, 7.767, 15.439], [5.892, 6.692, 22.432], [4.139, 9.359, 23.535], [2.392, 5.26, 23.967], [5.389, 9.66, 16.663], [9.524, 6.876, 20.287], [0.637, 8.1, 21.951], [9.472, 5.676, 18.47], [3.64, 8.692, 16.703], [5.484, 3.122, 16.908], [5.893, 5.258, 23.961], [0.638, 2.851, 21.956], [6.499, 3.885, 18.682], [5.726, 0.381, 15.086], [5.891, 1.443, 22.437], [9.391, 2.815, 23.909], [2.388, 8.067, 23.906], [5.89, 0.007, 23.964], [2.391, 0.009, 23.965], [4.14, 0.328, 22.145], [7.64, 2.851, 21.953], [8.883, 5.107, 16.656], [10.293, 8.493, 16.227], [7.778, 2.879, 19.757], [2.514, 0.93, 18.531], [4.234, 7.978, 19.839], [2.348, 3.322, 15.321], [7.73, 9.903, 18.482], [0.64, 9.356, 23.536], [7.641, 9.355, 23.534], [9.391, 0.005, 23.965], [4.834, 2.092, 15.316], [2.665, 0.14, 16.471], [5.834, 6.781, 20.263], [7.611, 8.191, 19.824], [4.41, 1.65, 18.218], [7.641, 0.326, 22.147], [1.605, 1.549, 15.384], [8.569, 1.601, 16.008], [9.389, 8.064, 23.903], [0.55, 8.212, 19.875], [3.729, 9.692, 18.724], [7.642, 4.109, 23.534], [6.092, 5.146, 16.436], [9.389, 5.258, 23.963], [9.796, 10.356, 16.796], [0.641, 4.107, 23.54], [2.333, 7.309, 20.219], [5.889, 2.818, 23.905], [2.719, 8.16, 12.966], [0.641, 0.324, 22.146], [0.642, 5.573, 22.147], [2.389, 2.818, 23.91], [9.392, 6.692, 22.434], [4.132, 8.103, 21.951], [9.484, 1.52, 20.303], [4.139, 5.577, 22.146], [9.335, 9.365, 20.197], [0.894, 4.741, 18.413], [7.619, 0.455, 14.724], [0.22, 7.564, 14.215], [0.221, 1.357, 12.101], [4.29, 7.236, 17.961], [2.127, 4.243, 16.985], [2.133, 1.764, 20.241], [6.596, 1.31, 17.136], [5.273, 2.118, 11.785], [5.904, 5.847, 18.299], [1.972, 5.817, 15.935], [0.581, 3.173, 19.978], [5.744, 0.276, 18.576], [0.898, 3.193, 12.325], [2.055, 6.966, 14.361], [5.853, 9.275, 19.887], [5.116, 7.424, 12.203], [9.464, 0.244, 18.813], [8.889, 6.888, 13.749], [8.804, 1.947, 18.079], [10.469, 7.528, 17.963], [7.694, 6.797, 18.432], [3.885, 0.238, 10.499], [10.244, 2.163, 15.285], [4.056, 7.53, 14.875], [6.322, 1.359, 20.045]]}, "structure_after_r2SCAN": {"cell_angstrom": [10.5, 10.5, 29.0], "elements": "O O O O Si O O Si Si Si O O Si O O O O Si Si O O O O O Si Si O Si O O O O O Si Si Si O Si Si Si Si O O O O O O Si O O O O O O O O O O Si Si Si O O Si O O Si O O O Si O O O Hf O O Hf O O O Hf O O Hf O Hf Hf O O O O Hf Hf Hf O O O Hf Hf O O O O O O O Hf Hf Hf Hf O O Hf Hf O O O O Hf O O Hf Hf O Hf O Hf O O O Hf O O O O O O Hf O O O O O O O Ta O Ta O O O Mg O Mg Ta O Ta O O Ta Ta O O O O O O O", "tags": "0100101111100111011011101001101010000000011100100110101000010000011011102121121212222122211211122112222222111111122211111211211212121212222212111111111111111111111111111", "positions_angstrom": [[6.782, 2.084, 7.273], [8.405, 8.922, 10.243], [2.41, 1.189, 8.07], [6.141, 0.869, 5.033], [0.794, 4.621, 12.092], [6.708, 7.78, 6.301], [4.648, 9.688, 13.472], [8.572, 2.706, 10.613], [10.258, 5.162, 9.56], [4.197, 8.198, 13.117], [7.604, 5.345, 14.032], [4.824, 8.987, 5.154], [7.979, 6.825, 6.719], [5.607, 4.884, 11.681], [4.566, 6.201, 9.666], [1.064, 5.035, 10.525], [10.348, 5.186, 7.955], [2.507, 0.343, 9.537], [8.322, 7.432, 9.639], [9.706, 1.882, 7.675], [9.127, 1.237, 9.982], [7.983, 8.058, 12.59], [9.557, 6.519, 10.119], [5.014, 4.557, 7.47], [5.364, 0.659, 10.964], [10.426, 5.354, 6.339], [1.465, 5.712, 5.887], [7.496, 4.609, 15.478], [2.184, 9.326, 9.068], [2.702, 5.34, 8.165], [9.414, 3.839, 9.874], [10.083, 3.88, 5.783], [7.329, 2.991, 15.368], [9.359, 0.531, 8.51], [7.016, 2.098, 5.66], [4.957, 0.007, 5.761], [5.346, 5.989, 5.211], [6.513, 0.741, 8.13], [1.21, 9.049, 7.793], [5.143, 7.518, 5.821], [9.977, 2.309, 6.129], [6.974, 6.737, 10.221], [9.353, 10.276, 12.238], [9.0, 2.381, 12.118], [9.336, 6.486, 5.844], [7.905, 10.429, 8.148], [1.278, 0.866, 10.474], [2.366, 6.455, 7.038], [0.948, 1.643, 5.794], [6.546, 10.208, 11.629], [6.011, 1.089, 9.568], [7.331, 5.355, 6.909], [1.721, 8.234, 15.651], [8.602, 1.874, 5.32], [4.382, 3.616, 9.774], [1.222, 7.476, 7.583], [6.362, 3.542, 5.26], [3.753, 7.246, 6.684], [2.174, 0.802, 6.474], [5.572, 6.338, 10.93], [5.979, 4.816, 6.19], [10.334, 9.829, 8.068], [5.356, 10.391, 7.359], [4.13, 4.898, 8.786], [1.809, 9.721, 6.446], [9.897, 5.315, 12.618], [5.551, 3.437, 10.926], [3.577, 0.885, 5.653], [7.063, 3.216, 10.384], [1.348, 0.552, 13.286], [8.042, 9.485, 11.731], [8.545, 7.534, 8.039], [7.591, 5.313, 21.832], [0.797, 9.814, 18.573], [2.339, 6.432, 22.128], [3.797, 4.015, 17.352], [1.936, 5.336, 13.015], [9.341, 1.18, 22.13], [9.208, 3.953, 19.507], [7.589, 7.839, 21.64], [1.455, 2.127, 17.203], [4.089, 3.848, 23.228], [4.081, 2.592, 21.645], [5.839, 7.804, 23.591], [2.339, 1.183, 22.13], [8.6, 7.461, 15.25], [5.841, 6.43, 22.123], [4.088, 9.097, 23.226], [2.342, 4.998, 23.658], [5.324, 9.443, 16.418], [9.475, 6.63, 19.982], [0.586, 7.838, 21.642], [9.408, 5.438, 18.176], [3.583, 8.486, 16.463], [5.434, 2.928, 16.661], [5.842, 4.996, 23.652], [0.587, 2.589, 21.647], [6.463, 3.667, 18.412], [5.596, 0.249, 14.887], [5.84, 1.181, 22.128], [9.34, 2.553, 23.6], [2.337, 7.805, 23.598], [5.839, -0.255, 23.655], [2.34, -0.253, 23.656], [4.089, 0.066, 21.836], [7.589, 2.589, 21.644], [8.839, 4.84, 16.358], [10.24, 8.274, 15.97], [7.736, 2.636, 19.459], [2.45, 0.709, 18.228], [4.172, 7.728, 19.543], [2.195, 3.237, 15.023], [7.658, 9.672, 18.194], [0.589, 9.094, 23.227], [7.59, 9.093, 23.225], [9.34, -0.257, 23.656], [4.676, 1.951, 15.095], [2.693, -0.027, 16.169], [5.788, 6.541, 19.962], [7.552, 7.958, 19.526], [4.357, 1.419, 17.985], [7.59, 0.064, 21.838], [1.621, 1.389, 15.105], [8.509, 1.354, 15.694], [9.339, 7.802, 23.594], [0.498, 7.97, 19.573], [3.635, 9.452, 18.461], [7.591, 3.847, 23.225], [6.056, 4.926, 16.157], [9.339, 4.996, 23.654], [9.677, 10.113, 16.506], [0.59, 3.845, 23.231], [2.273, 7.055, 19.909], [5.838, 2.556, 23.596], [2.643, 8.003, 12.704], [0.59, 0.062, 21.837], [0.592, 5.311, 21.838], [2.338, 2.556, 23.602], [9.342, 6.43, 22.125], [4.081, 7.841, 21.642], [9.433, 1.273, 19.994], [4.089, 5.315, 21.837], [9.284, 9.115, 19.895], [0.831, 4.532, 18.12], [7.476, 0.248, 14.44], [0.168, 7.373, 13.999], [0.184, 1.233, 12.011], [4.268, 7.008, 17.671], [2.092, 4.097, 16.707], [2.072, 1.51, 19.942], [6.51, 1.088, 16.826], [5.208, 2.078, 11.782], [5.859, 5.636, 18.012], [2.047, 5.742, 15.76], [0.537, 2.936, 19.68], [5.677, 0.039, 18.294], [0.932, 3.025, 12.214], [2.024, 6.831, 14.134], [5.786, 9.027, 19.582], [5.144, 7.441, 12.041], [9.396, -0.001, 18.514], [8.836, 6.678, 13.532], [8.738, 1.712, 17.767], [10.435, 7.267, 17.672], [7.648, 6.571, 18.135], [3.859, 0.212, 10.481], [10.198, 1.821, 14.916], [4.011, 7.425, 14.617], [6.293, 1.115, 19.751]]}, "run_times": ["melt and quench of 2 cells with the learned potential PET-MAD, 64 runs (169 atoms): 2,224 to 4,476 s each on 4 vCPUs (AMD EPYC, Intel Xeon).", "r²SCAN relaxation, 128 runs (169 atoms): 119 to 1,225 s each on 16 vCPUs (AMD EPYC, Intel Xeon).", "HSE06 single point, 4 runs (169 atoms): 440 to 830 s each on 16 vCPUs (AMD EPYC, Intel Xeon)."]}